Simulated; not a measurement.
{"formula": "B4C", "space_group": "R-3m", "property": "the electronic and static permittivities, Born charges and optical vibrations at Γ", "method": {"name": "the dielectric response, starting from the crystal as relaxed in PBE0", "program": "our DFT code", "run_in": "PBE0", "by_quantity": ["birefringence: PBE0, of the electrons alone, at long wavelengths; in size", "refractive index: PBE0, of the electrons alone, at long wavelengths"], "in_general": "Perturbation theory gives the electronic permittivity and, except in most magnets, the Born charges. Where it can't take the ground state's functional, another stands in. Harmonic vibrations give the ions' part. Against measurements, r²SCAN's electronic permittivity was typically 5% off (HSE06's 2%), at worst 31% high or 66% low, and the top frequency 3%. Across 120 crystals, r²SCAN's static permittivity was typically 4% off below 20, and 21% above. Our DFT code gives the electrons' response and force constants. A repeat uses VASP. Our own scripts take slopes where runs give only forces or Berry phases, impose symmetry and sum rules, find the modes, and apply Gonze and Lee's formulas.", "caveats": ["Our DFT code calculated the response to a field and the vibrations at Γ by perturbation theory in PBE0, for the relaxed crystal. The force constants come from a coarser k-mesh than usual, and are corrected by the change that r²SCAN shows between the two. The field's k-mesh was a little too coarse. So the response is corrected by two thirds of the change that r²SCAN shows from that mesh to a converged one, since HSE06's electronic permittivity changed by about that share in our tests.", "This is the ideal B₁₂(CCC) structure that was first published. Real boron carbide has mostly B₁₁C icosahedra and C–B–C chains, and a model of that is calculated apart."]}, "values": {"electronic_permittivity": 7.17, "static_permittivity": 8.1, "refractive_index": 2.678, "birefringence": 0.252, "lowest_optical_vibration_at_Γ_in_cm⁻¹": 441, "highest_vibration_at_Γ_without_the_longitudinal_shift_in_cm⁻¹": 1732, "highest_vibration_at_Γ_with_the_longitudinal_shift_in_cm⁻¹": 1799}, "structure": {"cell": {"a": 5.616, "c": 12.043}, "sites": [["B", "18h", 0.1078, 0.8922, 0.3862], ["B", "18h", 0.1659, 0.8341, 0.1403], ["C", "3a", 0, 0, 0], ["C", "6c", 0, 0, 0.1098]], "relaxed_in": "PBE0", "starting_structure": "a calculated one from the Materials Project"}, "notes_on_the_results": {"notes": ["Our DFT code calculated the response to a field and the vibrations at Γ by perturbation theory in PBE0, for the relaxed crystal. The force constants come from a coarser k-mesh than usual, and are corrected by the change that r²SCAN shows between the two. The field's k-mesh was a little too coarse. So the response is corrected by two thirds of the change that r²SCAN shows from that mesh to a converged one, since HSE06's electronic permittivity changed by about that share in our tests. Uncorrected, its mean is 6.98.", "Electronic permittivity ε∞, with the ions held: 6.72 in the plane of a and b and 8.08 along c, with a mean of 7.17. Well below the gap and above the vibrations, the mean gives a refractive index of 2.678, and the birefringence is 0.252, with the higher index for a field along c.", "Born charges in e, as means over directions: B1 −0.08 (principal values −0.28, −0.21 and +0.24), B2 +0.31 (principal values −0.32, −0.06 and +1.30), C1 +2.98 (principal values +1.28, +1.28 and +6.39), C2 −2.16 (principal values −2.89, −1.80 and −1.80).", "Static permittivity, with the ions free and the cell held: 7.30 in the plane of a and b and 9.64 along c, with a mean of 8.08. Of the 0.91 that the ions add to the mean, 0.22 comes from the vibration at 872 cm⁻¹ (kinetic energy 96% B), 0.21 from that at 1732 cm⁻¹ (97% C) and 0.18 from that at 1024 cm⁻¹ (86% B and 14% C). The polar vibrations' mean frequency, weighted by what each adds and taken over inverse squares, is 816 cm⁻¹.", "Optical vibrations at Γ, without the longitudinal shift, run from 441 to 1732 cm⁻¹, and number 42. The lowest one's kinetic energy is 71% C and 29% B, and the highest one's 97% C. With the field that a long polar wave brings, the highest frequency in any direction is 1799 cm⁻¹."]}, "run_times": {"this_calculation": ["Our DFT code, PBE0 DFPT Γ-point phonons with their ground state (15 atoms, 98 k-points): 8.4 min on 16 vCPUs (Intel Xeon).", "Our DFT code, r²SCAN DFPT Γ-point phonons with their ground state, 2 runs (15 atoms): 29 s (98 k-points) and 68 s (175 k-points) on 16 vCPUs (Intel Xeon).", "Our DFT code, PBE0 single point (15 atoms, 50 k-points): 21 s on 16 vCPUs (Intel Xeon).", "Our DFT code, PBE0 DFPT permittivity and Born charges with their ground state (15 atoms, 50 k-points): 3.1 min on 16 vCPUs (Intel Xeon).", "Our DFT code, r²SCAN DFPT permittivity and Born charges with their ground state (15 atoms, 50 k-points): 30 s on 4 vCPUs (Intel Xeon).", "Our DFT code, r²SCAN DFPT permittivity and Born charges with their ground state (15 atoms, 175 k-points, 288-point k-mesh for the field's response in a reduced basis): 1.8 min on 16 vCPUs (Intel Xeon).", "Together these used 4.1 vCPU-hours."]}}